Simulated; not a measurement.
{"formula": "Ba3IrO6", "space_group": "C2/m", "property": "Raman spectrum", "method": {"name": "harmonic modes at Γ, from force constants by displacements in r²SCAN", "program": "The DFT code, with our own scripts for the modes and their symmetries", "known_error": "In our tests on 11 magnets with a gap, ten of them with a U, half of 62 measured Raman lines were met within 1.2%, and nine in ten within 3.8%."}, "notes": ["Only a few kinds of bond are examined in naming a mode's motion, so it may also stretch others.", "Scattering by magnons is left out.", "Wavevectors q are in the reciprocal axes of the conventional cell.", "The values leave out spin–orbit coupling.", "The remaining notes are on the crystal's structure and ground state.", "With spin–orbit coupling a gap in r²SCAN is usually too narrow, so it needn't be nearer the real one than the gap without.", "The magnetic orders were compared without spin–orbit coupling, which is strong on Ir, and can change which is lowest.", "r²SCAN can choose the wrong magnetic order, or give one to a crystal that really has none."], "caution": "Some of these results are doubtful; see the notes after them.", "structure": {"cell": {"a": 10.491, "b": 6.075, "c": 6.324, "beta": 123.44}, "sites": [["Ba", "2a", 0, 0, 0], ["Ba", "4i", 0.2413, 0, 0.7271], ["Ir", "2d", 0, 0.5, 0.5], ["O", "4i", 0.2924, 0, 0.2045], ["O", "8j", 0.0539, 0.2756, 0.3451]], "relaxed_in": "r²SCAN", "starting_structure": "a calculated one from the Open Quantum Materials Database"}, "values": {"lines_allowed_by_symmetry": 12, "strongest_line_cm-1": null, "strongest_line_percent_of_area": null, "strongest_line_efficiency_1e-9_per_cm_per_sr": null, "total_efficiency_1e-9_per_cm_per_sr": null, "lines": [{"frequency_cm-1": 73, "symmetry": "Bg", "kinetic_energy_and_motion": "Ba 69%, O 31%"}, {"frequency_cm-1": 94, "symmetry": "Bg", "kinetic_energy_and_motion": "O 94%; turns IrO₆ groups"}, {"frequency_cm-1": 96, "symmetry": "Ag", "kinetic_energy_and_motion": "Ba 100%"}, {"frequency_cm-1": 108, "symmetry": "Ag", "kinetic_energy_and_motion": "Ba 100%"}, {"frequency_cm-1": 137, "symmetry": "Bg", "kinetic_energy_and_motion": "O 75%, Ba 25%; turns IrO₆ groups"}, {"frequency_cm-1": 190, "symmetry": "Ag", "kinetic_energy_and_motion": "O 100%; turns IrO₆ groups"}, {"frequency_cm-1": 353, "symmetry": "Bg", "kinetic_energy_and_motion": "O 100%; bends IrO₆ groups"}, {"frequency_cm-1": 359, "symmetry": "Ag", "kinetic_energy_and_motion": "O 100%; bends IrO₆ groups"}, {"frequency_cm-1": 374, "symmetry": "Ag", "kinetic_energy_and_motion": "O 100%; bends IrO₆ groups"}, {"frequency_cm-1": 535, "symmetry": "Ag", "kinetic_energy_and_motion": "O 100%; stretches Ir–O antisymmetrically"}, {"frequency_cm-1": 537, "symmetry": "Bg", "kinetic_energy_and_motion": "O 100%; stretches Ir–O antisymmetrically"}, {"frequency_cm-1": 723, "symmetry": "Ag", "kinetic_energy_and_motion": "O 100%; stretches Ir–O symmetrically"}], "optical_modes_by_where_symmetry_allows_them": {"Raman": "7Ag + 5Bg", "infrared": "6Au + 9Bu"}}, "ground_state": {"method": "r²SCAN", "program": "dft", "energy_above_hull_meV_per_atom": 0, "magnetic_order": "antiferromagnetic"}, "notes_on_the_results": {"notes": ["The lines' areas aren't calculated. The DFT code gives a magnet's only in a GGA, and in PBEsol without a U this one has no gap, or almost none.", "Its harmonic spectrum, by frozen waves, has a mode of 20i cm⁻¹ at the zone-boundary point q = (1, 0, 0), so the crystal may distort at 0 K, and all of this is for the undistorted structure.", "The remaining notes are on the crystal's structure and ground state.", "Without a U, the gap in r²SCAN of a compound with moments on an open d shell can be several times too narrow."]}, "run_times": {"this_property": ["r²SCAN finite-difference Γ-point phonons with their ground state (20 atoms, 72 k-points, spin-polarised): 23 min on 16 vCPUs (AMD EPYC).", "PBEsol single point (20 atoms, 36 k-points, spin-polarised): 12 s on 4 vCPUs (AMD EPYC).", "Together these used 6.0 vCPU-hours."]}}